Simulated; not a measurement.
{"formula": "Ag2CdSiTeSe3", "space_group": "Cm", "property": "point defect", "of": {"defect": "Cd vacancy"}, "method": {"name": "DD-RSH-CAM supercell at one k-point, with the atoms held where r²SCAN+rVV10 left them after a search in PBEsol, and corrected for its size", "program": "VASP 6.6.1, with our DFT code for the band gap and the permittivities, and pydefect 0.10.1 for the correction"}, "notes": ["Charges from +2 to −2 were calculated, in a supercell of 48 atoms whose images lie 11.1 Å apart. There, at one mean-value k-point, away from Γ, VASP relaxed 26 defect structures with PBEsol, and then, with r²SCAN+rVV10, the best at each charge that the defect held. A relaxation stops, often at its first step in the second functional, once it is predicted to gain under 4 meV more in the first or 8 meV in the second, and that gain is counted. One that runs out of steps may have up to 50 meV left. The size correction (after Kumagai and Oba) uses a static permittivity of 9.7 to 11.2 by axis.", "The remaining notes are on the crystal's structure and ground state.", "r²SCAN+rVV10 puts Cu's and Ag's filled d levels too high, so such a compound's gap is typically 0.6 to 1.1 eV too narrow, and can close."], "caution": "Some of these results are doubtful; see the notes after them.", "structure": {"cell": {"a": 8.453, "b": 8.272, "c": 7.328, "beta": 124.04}, "sites": [["Ag", "4b", 0, 0.2284, 0], ["Cd", "2a", 0.4725, 0, 0.4823], ["Si", "2a", 0.965, 0, 0.4795], ["Te", "2a", 0.3234, 0, 0.7419], ["Se", "2a", 0.8543, 0, 0.7006], ["Se", "4b", 0.3675, 0.2787, 0.2518]], "relaxed_in": "r²SCAN+rVV10", "starting_structure": "a calculated one from the Open Quantum Materials Database"}, "values": {"stable_charges": null, "transition_levels": null}, "ground_state": {"method": "r²SCAN+rVV10", "program": "our DFT code", "energy_above_hull_meV_per_atom": 62, "magnetic_order": "none"}, "notes_on_the_results": {"notes": ["VASP then ran DD-RSH-CAM on five of the defect's structures and on the perfect cell, with the atoms held. Those are the states that were stable in r²SCAN or might become so, and the hybrid hasn't tested any other charge. The valence-band top is the perfect cell's highest level, moved by r²SCAN's step from its k-point to the true top, and the gap of 1.5 eV is DD-RSH-CAM's by our DFT code. These values leave out spin–orbit coupling, which hardly changes the ground state's gap. DD-RSH-CAM's share of exact exchange falls from 100% at short range to 13% at long range, which is the inverse of the crystal's electronic permittivity, and is half way between at 0.4 Å.", "Its levels in DD-RSH-CAM aren't settled, since at a charge of −1 a carrier has a wide orbital, which in so small a cell gains up to 0.2 eV too much by exchange with itself.", "Counting from the valence-band top, the study from r²SCAN+rVV10's energies, in HSE06's gap of 1.2 eV, has (0/−1) at 0.28 eV; (−1/−2) at 0.34 eV. That puts (0/−1) 0.93 eV and (−1/−2) 0.87 eV below HSE06's conduction-band bottom.", "These further numbers aren't settled. By DD-RSH-CAM's own states, at +2, +1, 0, −1 and −2, (+1/0) lies 0.12 eV above the valence-band top, (0/−1) lies 0.40 eV above the valence-band top and (−1/−2) lies 0.61 eV above the valence-band top. The energy of a hole in a wide orbital depends on the cell. At its one k-point, the perfect crystal's highest filled level lies 0.16 eV below the valence-band top, and the hole gains up to 0.22 eV by exchange with itself."], "on_the_method": {"known_error": "This sort of defect wasn't checked systematically, but donors' levels deeper than 0.1 eV were 0.4 eV from measured ones on average, and anion vacancies' 0.2 eV."}}, "run_times": {"this_property": ["Our DFT code, r²SCAN DFPT permittivity and Born charges with their ground state (8 atoms, 180 k-points, further k-points of its own for the field's response): 2.5 min on 16 vCPUs (AMD EPYC).", "Our DFT code, RPA@r²SCAN dielectric matrix at one q-point with its ground state (8 atoms, 4 k-points, 886 empty bands, 150 eV screening cutoff): 34 s on 16 vCPUs (AMD EPYC).", "Our DFT code, DD-RSH-CAM single point (8 atoms, 75 k-points): 1.9 min on 16 vCPUs (AMD EPYC).", "Our DFT code, DD-RSH-CAM's screened stand-in single point with band energies (8 atoms, 75 k-points, bands at 1 k-point): 2.5 min on 16 vCPUs (AMD EPYC).", "Our DFT code, r²SCAN single point, 2 runs (8 atoms): 11 s (45 k-points) and 22 s (180 k-points) on 4 vCPUs (AMD EPYC).", "Our DFT code, r²SCAN single point with band energies (8 atoms, 120 k-points, bands at 195 k-points): 22 s on 16 vCPUs (AMD EPYC).", "Our DFT code, r²SCAN single point with band energies, 2 runs (8 atoms, 120 k-points, bands at 15 k-points): 28 to 32 s each on 4 vCPUs (Intel Xeon).", "Our DFT code, HSE06 single point with band energies (8 atoms, 75 k-points, bands at 1 k-point): 80 s on 16 vCPUs (AMD EPYC).", "Our DFT code, r²SCAN single point with band energies (8 atoms, 100 k-points, bands at 4 k-points): 17 s on 4 vCPUs (AMD EPYC).", "Our DFT code, r²SCAN DFPT Γ-point phonons, permittivity and Born charges with their ground state (8 atoms, 180 k-points, further k-points of its own for the field's response): 2.6 min on 16 vCPUs (AMD EPYC).", "pydefect, finite-size charge corrections, 33 runs: 2 to 3 s each on 4 vCPUs (AMD EPYC), summing to 90 s.", "Its runs, timed or not, include those on the perfect crystal, and the semilocal search for the defect's structures."]}}